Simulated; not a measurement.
{"formula": "Ti3Nb2", "space_group": "I4/mmm", "property": "a calculation that gave no result", "of": {"calculation": "magnetocrystalline anisotropy", "settings": {"functional": "r2SCAN", "self-consistent": false}}, "method": {"name": "magnetocrystalline anisotropy, for the crystal as relaxed in r²SCAN", "program": "dft"}, "caution": "The crystal's structure or ground state is in some doubt; see the notes after the results.", "structure": {"cell": {"a": 3.334, "c": 15.979}, "sites": [["Ti", "2a", 0, 0, 0], ["Ti", "4e", 0, 0, 0.1964], ["Nb", "4e", 0, 0, 0.3998]], "relaxed_in": "r²SCAN", "starting_structure": "a calculated one from the Alexandria database"}, "ground_state": {"method": "r²SCAN", "program": "dft", "energy_above_hull_meV_per_atom": 78, "magnetic_order": "antiferromagnetic"}, "notes_on_the_results": {"notes": ["The anisotropy is not settled, since the spins' response to spin–orbit coupling could not be solved.", "The remaining notes are on the crystal's structure and ground state.", "Only some starts reach its moments, and DFT often gives such a metal moments that the real one lacks, so this one's may not be real.", "In its magnetic order, a distortion strains the crystal by up to 0.3%, which is averaged out in the structure that is given."]}, "run_times": {"this_calculation": ["r²SCAN single point with force-theorem magnetic anisotropy, stopped by an error (10 atoms, 288 k-points, spin-polarised): 36 s on 16 vCPUs (AMD EPYC)."]}}